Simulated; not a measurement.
{"material": "amorphous Al₈₀B₁₀Si₁₀ oxide", "family": "silicate glasses and oxynitrides", "design": {"base": "Al", "second": "Si", "second_percent": 10, "third": "B", "third_percent": 10, "fourth": null, "fourth_percent": 0, "nitrogen": 0}, "nominal_atomic_percent": {"Al": 31.37, "B": 3.92, "O": 60.78, "Si": 3.92}, "method": "One cell of this glass, which learned potentials quenched from the melt and DFT then relaxed. One cell's values scatter about the glass's. Springs kept the hot anions from pairing. So fast a quench leaves more disorder than a real glass has, and the composition may really crystallise or unmix. VASP then calculated the cells in r²SCAN+rVV10 at one k-point, without spin. A cell counts as relaxed if no force is over 0.15 eV/Å. A learned potential proposes how the ions follow a strain or a field, and directions in which it slides are pinned. That can leave one cell's modulus a fifth too high. The moduli are Voigt's averages, an upper bound. Neighbours are counted within 1.32 times the cation's usual distance to its three nearest anions, and their means are over the cations. The mean bond length averages each kind of bond's median. The formation energy is from the elements' crystals and molecules, whose runs had their own cutoff and k-meshes, with no correction. The electrons' responses are plain r²SCAN's. The spectrum is of independent electrons on a finer mesh, with the empty bands raised by HSE06's shift. Tauc's line is fitted where α is 30,000 to 200,000 per cm, and no gap is given where it ends well below the cells' lowest transitions. The index is at 633 nm, from ε∞ in a finite field, with that spectrum's dispersion.", "check_against_measurements": {"summary": "Against measurements on dense films and bulk glasses of oxides and oxynitrides, this method's mean error, and its root-mean-square error in a change, were: density 1% low and 5% (45 cases); Young's modulus 18% low and 21% (29 cases); index 1% high and 3% (34 cases); dielectric constant κ 3% low and 37% (76 cases); Tauc gap 13% low and 23% (31 cases, and 1 with no value). Over amorphous materials of all sorts, they were 1% high and 2% for 50 bond lengths, and 1% high and 13% for 53 coordination numbers. No formation energy or thermal conductivity was compared.", "properties": {"density": {"bar": "met", "least_change_taken_as_resolved": "12%"}, "Young's modulus": {"bar": "missed, with an error in a change of 21% (23% among films), against a bar of 11% and 64% for predicting no change", "least_change_taken_as_resolved": "26%"}, "refractive index": {"bar": "missed, with an error in a change of 4.1% among films, against a bar of 3.5% and 19% for predicting no change", "least_change_taken_as_resolved": "7%"}, "dielectric constant κ": {"bar": "missed, with an error in a change of 37% (45% among films), against a bar of 15% and 90% for predicting no change", "least_change_taken_as_resolved": "45%"}, "Tauc gap": {"bar": "missed, with an error in a change of 23%, against a bar of 9% and 39% for predicting no change", "least_change_taken_as_resolved": "26%"}, "mean bond length": {"bar": "missed, with an error in a change of 2.7% among films, against a bar of 2% and 22% for predicting no change", "least_change_taken_as_resolved": "4%"}, "mean coordination number": {"bar": "missed, with an error in a change of 13% (15% among films), against a bar of 10% and 69% for predicting no change", "least_change_taken_as_resolved": "17%"}}}, "atoms_in_the_cell": {"Al": 32, "B": 4, "O": 62, "Si": 4}, "density_g_per_cm3": 3.093, "youngs_modulus_gpa": 154.353, "mean_coordination": 4.425, "mean_bond_length_angstrom": 1.775, "formation_energy_ev_per_atom": -3.113, "bulk_modulus_gpa": 120.053, "shear_modulus_gpa": 60.026, "failures": [], "structure_from_the_learned_potential": {"cubic_cell_side_angstrom": 10.276, "positions_angstrom": {"Al": [[3.464, 0.631, 0.343], [4.827, 4.428, 5.979], [0.176, 1.333, 10.245], [0.005, 4.816, 0.527], [8.194, 3.684, 2.184], [4.527, 10.196, 3.35], [1.942, 8.85, 9.327], [8.906, 3.567, 4.614], [6.032, 9.302, 7.139], [4.108, 8.071, 0.611], [8.103, 9.225, 9.894], [5.25, 5.124, 10.194], [8.151, 0.335, 5.284], [1.705, 4.371, 3.184], [2.098, 4.933, 6.352], [3.24, 0.982, 7.487], [8.07, 0.66, 2.44], [2.257, 3.311, 9.305], [0.481, 9.335, 4.974], [6.821, 7.246, 8.671], [4.112, 6.855, 7.961], [4.606, 5.798, 2.877], [1.412, 9.952, 2.071], [0.184, 1.793, 3.4], [3.837, 3.419, 1.259], [0.013, 6.253, 5.153], [6.401, 2.063, 0.248], [7.6, 6.532, 1.359], [10.084, 6.759, 8.179], [7.035, 5.567, 4.712], [10.175, 10.205, 7.914], [10.266, 3.07, 7.399]], "B": [[2.174, 8.708, 6.955], [8.859, 8.174, 3.521], [6.077, 9.954, 1.413], [6.163, 8.415, 4.694]], "O": [[8.568, 9.526, 3.618], [2.861, 2.071, 1.182], [8.65, 1.599, 4.002], [6.884, 7.305, 4.467], [8.56, 4.988, 1.088], [8.796, 3.931, 7.904], [6.197, 0.283, 2.773], [0.207, 5.901, 9.558], [7.756, 2.201, 1.406], [8.553, 7.322, 2.551], [8.837, 5.335, 5.064], [9.825, 7.84, 4.533], [0.216, 8.465, 8.474], [5.548, 7.611, 7.328], [6.666, 4.902, 6.389], [1.862, 8.555, 5.691], [0.662, 3.191, 0.063], [1.76, 2.645, 3.684], [0.983, 0.202, 3.784], [5.006, 0.448, 7.336], [1.146, 5.532, 1.836], [1.477, 10.275, 0.187], [3.463, 6.996, 2.175], [4.767, 6.816, 9.638], [0.334, 1.62, 8.328], [5.909, 5.875, 1.585], [2.262, 7.49, 0.174], [3.166, 1.784, 9.013], [7.5, 9.989, 1.019], [3.248, 9.913, 2.074], [7.333, 1.435, 6.404], [0.678, 6.152, 6.768], [9.868, 3.54, 2.979], [3.732, 5.491, 6.973], [1.974, 9.916, 7.691], [3.677, 9.358, 9.69], [5.557, 8.666, 1.358], [3.466, 4.441, 10.056], [2.674, 7.787, 7.829], [9.655, 10.083, 6.189], [5.324, 0.719, 0.598], [5.219, 5.362, 4.454], [1.44, 5.386, 4.59], [6.668, 2.057, 8.836], [10.096, 2.933, 5.686], [7.781, 7.479, 10.18], [3.462, 4.435, 2.624], [10.094, 0.978, 1.78], [1.02, 8.228, 2.305], [5.08, 2.926, 6.868], [1.59, 3.864, 7.721], [9.283, 0.129, 9.504], [8.297, 6.544, 7.713], [6.822, 9.37, 5.567], [2.424, 1.44, 6.052], [4.134, 1.453, 4.097], [6.565, 5.301, 8.925], [7.152, 9.072, 8.441], [5.53, 3.512, 0.735], [3.238, 3.771, 5.335], [7.38, 4.051, 3.684], [4.911, 8.737, 4.312]], "Si": [[6.107, 1.818, 7.362], [1.868, 7.036, 1.674], [7.656, 4.995, 7.697], [2.948, 2.248, 4.787]]}}, "structure_relaxed_by_dft": {"cubic_cell_side_angstrom": 10.258, "positions_angstrom": {"Al": [[3.463, 0.631, 0.343], [4.812, 4.427, 5.967], [0.176, 1.338, 10.225], [10.251, 4.802, 0.535], [8.158, 3.674, 2.18], [4.518, 10.183, 3.344], [1.946, 8.839, 9.308], [8.877, 3.552, 4.611], [6.021, 9.279, 7.13], [4.1, 8.049, 0.613], [8.105, 9.203, 9.872], [5.245, 5.11, 10.182], [8.134, 0.333, 5.271], [1.693, 4.373, 3.177], [2.092, 4.929, 6.341], [3.237, 0.988, 7.47], [8.061, 0.648, 2.438], [2.258, 3.31, 9.291], [0.48, 9.32, 4.96], [6.812, 7.228, 8.653], [4.104, 6.836, 7.955], [4.589, 5.803, 2.878], [1.408, 9.954, 2.063], [0.184, 1.797, 3.401], [3.839, 3.406, 1.276], [0.006, 6.237, 5.156], [6.397, 2.055, 0.245], [7.581, 6.522, 1.36], [10.061, 6.75, 8.175], [7.016, 5.556, 4.704], [10.172, 10.192, 7.901], [10.256, 3.061, 7.381]], "B": [[2.179, 8.696, 6.933], [8.844, 8.148, 3.518], [6.075, 9.921, 1.418], [6.147, 8.4, 4.681]], "O": [[8.557, 9.505, 3.616], [2.855, 2.065, 1.186], [8.634, 1.597, 3.994], [6.88, 7.295, 4.444], [8.528, 4.974, 1.083], [8.787, 3.91, 7.898], [6.196, 0.277, 2.782], [0.197, 5.889, 9.552], [7.756, 2.186, 1.395], [8.55, 7.294, 2.543], [8.814, 5.319, 5.059], [9.809, 7.819, 4.535], [0.215, 8.451, 8.464], [5.54, 7.591, 7.317], [6.647, 4.885, 6.379], [1.864, 8.542, 5.669], [0.662, 3.189, 0.065], [1.754, 2.647, 3.668], [0.985, 0.21, 3.782], [4.998, 0.444, 7.321], [1.134, 5.523, 1.831], [1.483, 0.004, 0.182], [3.446, 6.994, 2.173], [4.761, 6.801, 9.628], [0.345, 1.622, 8.311], [5.893, 5.869, 1.59], [2.256, 7.474, 0.164], [3.166, 1.785, 8.998], [7.5, 9.953, 1.022], [3.243, 9.899, 2.071], [7.314, 1.447, 6.374], [0.676, 6.142, 6.768], [9.839, 3.541, 2.972], [3.723, 5.482, 6.964], [1.968, 9.906, 7.676], [3.68, 9.34, 9.678], [5.545, 8.635, 1.373], [3.472, 4.429, 10.046], [2.677, 7.779, 7.814], [9.639, 10.063, 6.18], [5.324, 0.711, 0.6], [5.201, 5.367, 4.452], [1.433, 5.385, 4.586], [6.647, 2.072, 8.813], [10.084, 2.923, 5.668], [7.769, 7.461, 10.159], [3.448, 4.439, 2.621], [10.09, 0.974, 1.778], [0.994, 8.23, 2.278], [5.052, 2.918, 6.844], [1.592, 3.856, 7.707], [9.27, 0.138, 9.485], [8.284, 6.527, 7.697], [6.808, 9.353, 5.558], [2.436, 1.426, 6.024], [4.145, 1.476, 4.062], [6.554, 5.285, 8.913], [7.148, 9.057, 8.422], [5.532, 3.501, 0.749], [3.225, 3.775, 5.32], [7.349, 4.034, 3.682], [4.887, 8.723, 4.312]], "Si": [[6.089, 1.82, 7.339], [1.849, 7.029, 1.665], [7.643, 4.973, 7.685], [2.95, 2.254, 4.764]]}}, "run_times": ["melt and quench on the learned potential PET-MAD-S 1.6 (with VASP's single points, to correct its pressure), 6 runs (102 atoms): 4,654 to 7,588 s each on 4 vCPUs (AMD EPYC, Intel Xeon).", "r²SCAN+rVV10 relaxation in VASP, 6 runs (102 atoms): 161 to 585 s each on 16 vCPUs (AMD EPYC, Intel Xeon).", "r²SCAN response to a field in VASP, 4 runs (102 atoms): 647 to 966 s each on 16 vCPUs (AMD EPYC, Intel Xeon).", "r²SCAN+rVV10 force constants in VASP, 4 runs (102 atoms): 409 to 710 s each on 16 vCPUs (AMD EPYC, Intel Xeon).", "r²SCAN+rVV10 elastic constants in VASP, 6 runs (102 atoms): 521 to 1,031 s each on 16 vCPUs (AMD EPYC, Intel Xeon).", "HSE06 levels in VASP, 4 runs (102 atoms): 120 to 138 s each on 16 vCPUs (AMD EPYC, Intel Xeon).", "r²SCAN optical spectrum in VASP, 4 runs (102 atoms): 317 to 474 s each on 16 vCPUs (Intel Xeon)."]}